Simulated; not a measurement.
{"formula": "Li6HfZr2N6", "space_group": "P-31m", "property": "effective masses", "method": {"name": "r²SCAN without spin–orbit coupling or phonons, as the bare bands' conductivity masses, averaged over each edge's carriers at 300 K", "program": "The DFT code and BoltzTraP2 26.3.1", "known_error": "In our tests against HSE06 with spin–orbit coupling, r²SCAN's mean masses were 8% off for the electrons of 12 semiconductors and 13% off for the holes of nine, which were mostly too light."}, "notes": ["A carrier's mass is the harmonic mean over directions.", "The distance to the next band is the least at one k-point, among the states within 0.1 eV of the edge.", "The remaining notes are on the crystal's structure and ground state.", "The gap in r²SCAN is typically 20 to 30% too narrow, by our tests."], "values": {"electron_mass_mₑ": 0.81, "electron_masses_by_direction_mₑ": {"in the ab plane": 0.58, "along c": 4.7}, "electron_density_of_states_mass_mₑ": 2.8, "effective_density_of_conduction_states_at_300_K_per_cm3": 1.2e+20, "conduction_bottom_at": "L", "distance_to_the_next_conduction_band_eV": 0.36, "hole_mass_mₑ": 0.63, "hole_masses_by_direction_mₑ": {"in the ab plane": 0.45, "along c": 3.2}, "hole_density_of_states_mass_mₑ": 1.4, "effective_density_of_valence_states_at_300_K_per_cm3": 4.2e+19, "valence_top_at": "Γ", "distance_to_the_next_valence_band_eV": 0.0}, "structure": {"cell": {"a": 5.659, "c": 5.426}, "sites": [["Li", "6k", 0.3331, 0, 0.384], ["Hf", "1a", 0, 0, 0], ["Zr", "2c", "1/3", "2/3", 0], ["N", "6k", 0.3312, 0, 0.7774]], "relaxed_in": "r²SCAN", "starting_structure": "a calculated one, made by putting other elements into a structure from the Materials Project or the Crystallography Open Database and relaxing it with the learned potential PET-OMat"}, "ground_state": {"method": "r²SCAN", "program": "dft", "energy_above_hull_meV_per_atom": 1, "magnetic_order": "none"}, "notes_on_the_results": {"notes": ["Two bands meet at the valence top, to within 5 meV."]}, "run_times": {"this_property": ["r²SCAN single point with band energies, 2 runs (15 atoms, 80 k-points): 11 s (bands at 66 k-points) and 13 s (bands at 65 k-points) on 4 vCPUs.", "r²SCAN single point with band energies, 4 runs (15 atoms, 80 k-points): from 7 s (bands at 250 k-points) to 12 s (bands at 320 k-points) on 16 vCPUs (AMD EPYC), summing to 38 s.", "BoltzTraP2, band interpolation and Boltzmann transport (15 atoms, 6 bands, 625 irreducible k-points): 43 s on 4 vCPUs (Intel Xeon).", "Together these used 15 vCPU-minutes."]}}